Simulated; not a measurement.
{"formula": "MnMoO4", "space_group": "P2/c", "property": "the electronic and static permittivities, Born charges and optical vibrations at Γ", "method": {"name": "the dielectric response, starting from the crystal as relaxed in r²SCAN+U (U = 1.7 eV on Mn and 2.7 eV on Mo)", "program": "our DFT code", "run_in": "r²SCAN+U, with HSE06's ε∞", "as_run": ["Our DFT code calculated the vibrations at Γ and the Born charges in r²SCAN+U, from the forces and the Berry phases with atoms moved, for the relaxed crystal, in its magnetic order. Perturbation theory here doesn't take that functional with spin, so the electronic permittivity is HSE06's, on the same structure. In our tests HSE06's electronic permittivity was 5% below the measured one in MnO, and 7 to 25% below PBEsol+U's in four oxides."], "by_quantity": ["birefringence: HSE06, on the structure from r²SCAN+U, of the electrons alone, at long wavelengths; in size", "electronic permittivity: HSE06, on the structure from r²SCAN+U", "refractive index: HSE06, on the structure from r²SCAN+U, of the electrons alone, at long wavelengths"], "in_general": "Perturbation theory gives the electronic permittivity and, except in most magnets, the Born charges. Where it can't take the ground state's functional, another stands in. Harmonic vibrations give the ions' part. Against measurements, r²SCAN's electronic permittivity was typically 5% off (HSE06's 2%), at worst 31% high or 66% low, and the top frequency 3%. Across 120 crystals, r²SCAN's static permittivity was typically 4% off below 20, and 21% above. Our DFT code gives the electrons' response and force constants. A repeat uses VASP. Our own scripts take slopes where runs give only forces or Berry phases, impose symmetry and sum rules, find the modes, and apply Gonze and Lee's formulas.", "caveats": ["This is the dense wolframite form. The usual form is in C2/m, and is calculated apart."]}, "notes": ["Our DFT code calculated the vibrations at Γ and the Born charges in r²SCAN+U, from the forces and the Berry phases with atoms moved, for the relaxed crystal, in its magnetic order. Perturbation theory here doesn't take that functional with spin, so the electronic permittivity is HSE06's, on the same structure. In our tests HSE06's electronic permittivity was 5% below the measured one in MnO, and 7 to 25% below PBEsol+U's in four oxides."], "structure": {"cell": {"a": 4.803, "b": 5.765, "c": 4.958, "beta": 90.62}, "sites": [["Mn", "2e", 0, 0.1867, 0.25], ["Mo", "2f", 0.5, 0.6864, 0.25], ["O", "4g", 0.248, 0.1242, 0.6015], ["O", "4g", 0.2874, 0.3966, 0.0542]], "relaxed_in": "r²SCAN+U (U = 1.7 eV on Mn and 2.7 eV on Mo)", "starting_structure": "a calculated one from the Materials Project"}, "values": {"electronic_permittivity": "5.53 (in HSE06, on the structure from r²SCAN+U)", "static_permittivity": 16.8, "refractive_index": "2.351 (in HSE06, on the structure from r²SCAN+U)", "birefringence": "0.223 (in HSE06, on the structure from r²SCAN+U)", "lowest_optical_vibration_at_Γ_in_cm⁻¹": "99 (in r²SCAN+U)", "highest_vibration_at_Γ_without_the_longitudinal_shift_in_cm⁻¹": "831 (in r²SCAN+U)", "highest_vibration_at_Γ_with_the_longitudinal_shift_in_cm⁻¹": 875}, "notes_on_the_results": {"notes": ["Electronic permittivity ε∞, with the ions held: 4.95 along b, and from 5.62 to 6.00 in the plane of a and c, with a mean of 5.53. Well below the gap and above the vibrations, the mean gives a refractive index of 2.351, and the birefringence is 0.223.", "Born charges in e, as means over directions: Mn +2.77 (principal values +2.45, +2.57 and +3.29), Mo +6.13 (principal values +5.25, +5.56 and +7.59), O1 −2.08 (principal values −3.95, −1.33 and −0.95), O2 −2.37 (principal values −4.00, −2.16 and −0.96).", "Static permittivity, with the ions free and the cell held: 12.6 along b, and from 16.1 to 21.6 in the plane of a and c, with a mean of 16.8. Of the 11.2 that the ions add to the mean, 1.67 comes from the vibration at 271 cm⁻¹ (kinetic energy 82% O and 12% Mn), 1.66 from that at 206 cm⁻¹ (59% Mn and 36% O) and 1.49 from that at 551 cm⁻¹ (82% O and 18% Mo). The lowest vibration that adds 0.1 or more is at 146 cm⁻¹ (58% O and 36% Mn), and adds 1.39. The polar vibrations' mean frequency, weighted by what each adds and taken over inverse squares, is 236 cm⁻¹.", "Optical vibrations at Γ, without the longitudinal shift, run from 99 to 831 cm⁻¹, and number 33. The lowest one's kinetic energy is 66% Mo, 20% Mn and 14% O, and the highest one's 91% O. With the field that a long polar wave brings, the highest frequency in any direction is 875 cm⁻¹, and that vibration's kinetic energy is 79% O and 20% Mo.", "For comparison, the crystal was relaxed again and calculated wholly in PBEsol, with a U of 3.9 eV on Mn and 4.38 eV on Mo. Its volume there is the same. That gives a mean electronic permittivity of 6.31 and a static one of 18.2, with the lowest vibration at 97 cm⁻¹."]}, "run_times": {"this_calculation": ["Our DFT code, r²SCAN+U finite-difference Γ-point phonons with their ground state (24 atoms, 75 k-points, spin-polarised): 2.2 min on one H100 GPU.", "Our DFT code, r²SCAN+U single point with Berry-phase polarisation, 10 runs (24 atoms, 90 k-points, spin-polarised): 15 to 22 s each on one H100 GPU, summing to 3.4 min.", "Our DFT code, r²SCAN+U single point with Berry-phase polarisation, 9 runs (24 atoms, 90 k-points, spin-polarised): 1.9 to 2.6 min each on 16 vCPUs (AMD EPYC), summing to 20 min.", "Our DFT code, HSE06 single point (24 atoms, 18 k-points, spin-polarised): 76 s on 16 vCPUs (Intel Xeon).", "Our DFT code, HSE06 DFPT permittivity and Born charges with their ground state (24 atoms, 18 k-points, spin-polarised): 17 min on 32 vCPUs (AMD EPYC).", "Our DFT code, PBEsol+U single point, 2 runs (24 atoms, spin-polarised): 14 s (36 k-points) and 28 s (144 k-points) on 4 vCPUs (AMD EPYC).", "Our DFT code, PBEsol+U relaxation (24 atoms, 36 k-points, spin-polarised, 5 steps): 34 s on 4 vCPUs (Intel Xeon 6975P-C).", "Our DFT code, PBEsol+U single point with band energies, 3 runs (24 atoms, 144 k-points, spin-polarised): from 34 s (bands at 20 k-points) to 76 s (bands at 94 k-points) on 4 vCPUs, summing to 3.0 min.", "Our DFT code, PBEsol+U DFPT Γ-point phonons, permittivity and Born charges with their ground state (24 atoms, 75 k-points, 144-point k-mesh for the field's response in a reduced basis, spin-polarised): 3.6 min on one H100 GPU.", "Together these used 15 vCPU-hours and 9.3 min of an H100."]}}